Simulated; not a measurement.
{"formula": "Sr3Mn2ScO9", "space_group": "P-3m1", "property": "magnetic ground state among collinear orders", "method": {"name": "r²SCAN+U (U = 1.7 eV on Mn)", "program": "dft", "known_error": "On oxides and halides with a U in our tests, it told rightly whether a magnet has a net moment or is an antiferromagnet in 158 of 184, missed measured ordered moments by 0.3 μB on average, and gave an order to 10 of 11 that really have none. Its competing phases and elements may have used any of our builds. Put on one zero, their energies agreed within 0.13 meV per atom in nine of ten, but about one magnetic run in fifty ended in another state."}, "notes": ["The moments are spins alone, and a site's is that within a sphere whose radius is about 0.4 of its atom's shortest bond.", "A label such as O1 counts that element's sites, in the structure's order."], "caution": "Some of these results are doubtful; see the notes after them.", "values": {"magnetic_order": "ferromagnetic", "kind_of_order_is_decided_in_this_method": true, "net_moment_μB_per_formula_unit": 7.0, "magnetisation_T": 0.46, "site_moments_μB": {"Mn": 2.48, "O1": 0.2, "O2": 0.09}, "spin_polarisation_at_fermi_level_percent": -100, "whole_band_gap_of_the_insulating_spin_eV": 2.0, "list_of_orders": [{"order": "parallel spins", "energy_meV_per_magnetic_atom": 0}, {"order": "spins opposed in none of the Mn–Mn pairs at 3.89 Å and all at 5.52 Å", "energy_meV_per_magnetic_atom": 6.4}, {"order": "spins opposed in all of the Mn–Mn pairs at 3.89 Å and all at 5.52 Å", "energy_meV_per_magnetic_atom": 7.4}, {"order": "spins opposed in 1/6 of the Mn–Mn pairs at 3.89 Å and 1/3 at 5.52 Å", "energy_meV_per_magnetic_atom": 9.4}]}, "structure": {"cell": {"a": 5.504, "c": 6.763}, "sites": [["Sr", "1a", 0, 0, 0], ["Sr", "2d", "1/3", "2/3", 0.3268], ["Mn", "2d", "1/3", "2/3", 0.8339], ["Sc", "1b", 0, 0, 0.5], ["O", "3e", 0.5, 0, 0], ["O", "6i", 0.1743, 0.8257, 0.6782]], "relaxed_in": "r²SCAN+U (U = 1.7 eV on Mn)", "starting_structure": "a calculated one from the Alexandria database"}, "ground_state": {"method": "r²SCAN+U", "program": "dft", "energy_above_hull_meV_per_atom": 17}, "notes_on_the_results": {"notes": ["By their coarse meshes of k-points, the list's energies can be several meV off.", "The polarisation is averaged over about 0.1 eV, and is negative since it favours the minority spin.", "The pairs that O bridges at over 140° are Mn–O–Mn at 3.89 Å (180°).", "This is the lowest state found from 19 collinear starts. The list's distances and energies, per Mn, are from rougher runs with fewer k-points, on the structure relaxed from parallel spins. With the two compared states relaxed and with the full k-points, the best other state (spins opposed in all of the pairs at 3.89 Å and all at 5.52 Å) lies 6.0 meV per Mn higher. The list leaves out further states, from +11.9 up.", "The Mn ions lie on a symmetry axis and, by a rough count from the net moment, may have their d level partly filled. Uniform strains that split it led to no clearly lower state, but no run started from a Jahn–Teller distortion that alternates from ion to ion. So r²SCAN+U could have missed a gap that needs such a distortion, or an order of the orbitals or charges.", "The electrons with a U may settle in several states, and this is the lowest that a search found in this cell.", "The ground state's Fermi level lies about 0.3 eV below a gap of about 1.5 eV, with 1 hole between them for every 15 atoms. It is a half-metal, with its gap in the majority spin.", "The crystal comes out as a metal with its U, which suits insulators: a U favours moments, and an order of charges or orbitals that would open a gap can be missed."]}}